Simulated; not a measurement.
{"formula": "RbPbIF2", "space_group": "Cmcm", "property": "relaxed structure and formation energy", "method": {"name": "r²SCAN", "program": "dft", "known_error": "On oxides and halides in our tests, it missed measured formation enthalpies by 0.07 eV per atom and volumes by 1% on average. Its competing phases and elements may have used any of our builds. Put on one zero, their energies agreed within 0.13 meV per atom in nine of ten, but about one magnetic run in fifty ended in another state."}, "notes": ["A learned potential took the relaxation's first steps, and DFT finished it. No distortion of lower symmetry was looked for, except any that an order of spins or orbitals brings, so the crystal may be unstable against one.", "The values with spin–orbit coupling rest on a further run, with no atom moved. All the others leave it out. In our tests on four compounds of Pb, formation energies lay 0.12 eV per atom below measured enthalpies on average without the coupling, and 0.03 below with it.", "The hull is built from a list of measured and predicted phases of these elements, in the same method. Most of those were relaxed by a learned potential and then loosely by DFT, which in a few left the potential's cell as it was.", "Without spin–orbit coupling, which lowers free atoms of Tl, Pb, Bi and Po, the cohesive energy is too high.", "The formation energy is relative to bcc Rb, fcc Pb, solid I₂ and F₂ molecules.", "Our list of phases has no other structure of this formula, so none was compared.", "Without spin–orbit coupling, the gap in r²SCAN of a halide of Tl or Pb is typically about 10% too narrow.", "With spin–orbit coupling a gap in r²SCAN is usually too narrow, so it needn't be nearer the real one than the gap without."], "structure": {"cell": {"a": 6.468, "b": 13.641, "c": 6.054}, "sites": [["Rb", "4c", 0, 0.1015, 0.25], ["Pb", "4c", 0, 0.4087, 0.25], ["I", "4c", 0, 0.7539, 0.25], ["F", "8e", 0.2932, 0, 0]], "relaxed_in": "r²SCAN", "before_relaxation": {"source": "a calculated one from the Open Quantum Materials Database", "space_group": "Cmcm", "cell": {"a": 6.219, "b": 13.186, "c": 6.011}, "sites": [["Rb", "4c", 0, 0.1072, 0.25], ["Pb", "4c", 0, 0.4029, 0.25], ["I", "4c", 0, 0.7537, 0.25], ["F", "8e", 0.2842, 0, 0]]}}, "values": {"formation_energy_eV_per_atom": -2.237, "energy_above_hull_meV_per_atom": 0, "cohesive_energy_eV_per_atom": 3.55, "band_gap_eV": 3.71, "gap_is_direct": false, "least_direct_gap_eV": 3.81, "density_g_per_cm3": 5.69, "volume_Å3_per_atom": 26.71, "magnetic_order": "none", "formation_energy_with_spin_orbit_eV_per_atom": -2.164, "band_gap_with_spin_orbit_eV": 3.14, "least_direct_gap_with_spin_orbit_eV": 3.14, "dimensions_of_bonding": 3, "is_polar": false, "nearest_neighbours_Å": {"Pb–F": 2.37, "Rb–F": 2.79, "Rb–I": 3.61}, "neighbours": {"Rb": "4 F at 2.79 Å and 4 I (2 at 3.61 and 2 at 3.84 Å) [RbF₄I₄ square antiprism]", "Pb": "4 F at 2.37 Å [PbF₄, all to one side, with angles of 69, 79 and 117°]", "I": "4 Rb (2 at 3.61 and 2 at 3.84 Å)", "F": "2 Pb at 2.37 Å (111° apart) and 2 Rb at 2.79 Å"}, "shortest_distances_of_other_pairs_Å": {"Pb–Pb": 3.92}, "lowest_mixture_of_other_formulas": [{"formula": "PbF2", "space_group": "Fm-3m", "share_of_atoms": 0.6, "formation_energy_eV_per_atom": -2.557, "structure_is_from": "the Materials Project"}, {"formula": "RbI", "space_group": "Fm-3m", "share_of_atoms": 0.4, "formation_energy_eV_per_atom": -1.728, "structure_is_from": "the Materials Project"}], "energy_above_that_mixture_meV_per_atom": -11}, "notes_on_the_results": {"notes": ["Through its 4 F, Pb shares edges with 2 Pb. That count leaves out Rb and I.", "No moments survive from a start with parallel spins.", "The band gap is indirect, from the zone-boundary point k = (0.5, 0.5, 0.5) to the zone-boundary point k = (0, 1, 0). The least direct gap lies at the zone-boundary point k = (0, 1, 0). Here k is in the reciprocal axes of the conventional cell."]}, "run_times": {"relaxation_and_ground_state": ["The learned potential PET-MAD, first guess at the structure, which DFT may not use (10 atoms): 11 s on 4 vCPUs (AMD EPYC).", "r²SCAN single point, 3 runs (10 atoms): from 12 s (36 k-points) to 21 s (144 k-points) on 4 vCPUs (Intel Xeon), summing to 52 s.", "r²SCAN relaxation (10 atoms, 36 k-points, 5 steps): 20 s on 4 vCPUs (Intel Xeon).", "r²SCAN single point with band energies, 6 runs (10 atoms, 36 k-points): from 9 s (bands at 6 k-points) to 29 s (bands at 63 k-points) on 4 vCPUs (Intel Xeon), summing to 98 s.", "r²SCAN+SOC single point with band energies, 2 runs (10 atoms, 36 k-points): 9 s (with a search for the band edges over many further k-points) and 11 s (bands at 11 k-points) on 16 vCPUs (Intel Xeon).", "Together these used 17 vCPU-minutes."]}}